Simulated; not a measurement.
{"formula": "BaGe2As2", "space_group": "P4_2mc", "property": "point defect", "of": {"defect": "Se on As's site"}, "method": {"name": "HSE06 supercell at one k-point, with the atoms held where r²SCAN+rVV10 left them after a search in PBEsol, and corrected for its size", "program": "VASP 6.6.1, with our DFT code for the band gap and the permittivities, and pydefect 0.10.1 for the correction", "known_error": "Twenty donors' levels were 0.13 eV from measured ones on average, but the eight deeper than 0.1 eV were 0.3 off and the worst 1.2."}, "notes": ["Charges from +3 to −1 were calculated, in a supercell of 60 atoms whose images lie 11.1 Å apart. There, at one mean-value k-point, away from Γ, VASP relaxed 13 defect structures with PBEsol, and then, with r²SCAN+rVV10, the best at each charge that the defect held. A relaxation stops, often at its first step in the second functional, once it is predicted to gain under 4 meV more in the first or 8 meV in the second, and that gain is counted. One that runs out of steps may have up to 50 meV left. The size correction (after Kumagai and Oba) uses a static permittivity of 17 to 21 by axis.", "Only the nearest neighbours are listed, so longer bonds may be left out.", "A shallow level's depth isn't the hybrid's own, since the model takes its mass and permittivity from the study in r²SCAN."], "caution": "Some of these results are doubtful; see the notes after them.", "structure": {"cell": {"a": 7.815, "c": 8.663}, "sites": [["Ba", "2a", 0, 0, 0], ["Ba", "2c", 0, 0.5, 0.023], ["Ge", "4e", 0.1633, 0.5, 0.6076], ["Ge", "4e", 0.3346, 0.5, 0.3673], ["As", "8f", 0.2307, 0.2457, 0.7555]], "relaxed_in": "r²SCAN+rVV10", "starting_structure": "a measured one from the Crystallography Open Database"}, "values": {"host_band_gap_eV": 0.7, "stable_charges": [1, 0], "transition_levels": [{"charges": "+1/0", "above_valence_band_eV": 0.69, "below_conduction_band_eV": 0.01, "kind": "shallow donor"}]}, "ground_state": {"method": "r²SCAN+rVV10", "program": "our DFT code", "energy_above_hull_meV_per_atom": 0, "magnetic_order": "none"}, "notes_on_the_results": {"notes": ["VASP then ran HSE06 on three of the defect's structures and on the perfect cell, with the atoms held. Those are the states that were stable in r²SCAN or might become so, and the hybrid hasn't tested any other charge. The valence-band top is the perfect cell's highest level, moved by r²SCAN's step from its k-point to the true top, and the gap of 0.7 eV is HSE06's by our DFT code.", "As the Fermi level rises through the gap, the defect's charge goes from +1 to 0. (+1/0) is shallow: no deeper state of its electron was found, and a hydrogen-like model with a calculated band mass of 0.3 free-electron masses binds it by roughly 0.011 eV. No negative state was found to be stable in the gap (though the crossing (+1/−1) lies only 0.12 eV inside the conduction band).", "Counting from the valence-band top, the study from r²SCAN+rVV10's energies, in the same gap, has (+1/0) shallow, about 0.011 eV from the conduction-band bottom by a hydrogen-like model.", "At a charge of +1, it has 2 Ge at 2.48 Å, where As had 2 Ge at 2.42 Å.", "In HSE06 some of the charge is in a band at a charge of 0, so that state is left out.", "At a charge of −1 the extra electrons spread widely from each of the search's usual starting structures that settled in PBEsol, whose conduction band lies too low. So three distorted starting structures were relaxed again at a k-point where that band lies 0.44 eV higher. The lowest structure that kept those electrons localised was relaxed in r²SCAN+rVV10 at the usual k-point, and kept them there too.", "These further numbers aren't settled. A state at a charge of 0 isn't counted, since some of the charge is in a band. If it is counted, then by HSE06's own states, at +1, 0 and −1, (+1/0) lies 0.10 eV below the conduction-band bottom. The energy of so spread an electron depends on the cell. At its one k-point, the perfect crystal's lowest empty level lies 0.11 eV above the conduction-band bottom, and the electron gains up to 0.08 eV by exchange with itself.", "The remaining notes are on the crystal's structure and ground state.", "In r²SCAN+rVV10, a gap as narrow as this crystal's is often half the real one, or less."]}, "run_times": {"this_property": ["Our DFT code, r²SCAN single point, 2 runs (20 atoms): 18 s (3×3×3 k-mesh) and 43 s (5×5×5 k-mesh) on 4 vCPUs (AMD EPYC).", "Our DFT code, r²SCAN single point with band energies, 2 runs (20 atoms, 48 k-points): 18 s (bands at 16 k-points) and 30 s (bands at 46 k-points) on 16 vCPUs (AMD EPYC).", "Our DFT code, r²SCAN single point with band energies (20 atoms, 32 k-points, bands at 4 k-points): 26 s on 4 vCPUs (AMD EPYC).", "Our DFT code, HSE06 single point with band energies (20 atoms, 32 k-points, bands at 1 k-point): 2.2 min on 32 vCPUs (AMD EPYC).", "Our DFT code, r²SCAN DFPT Γ-point phonons, permittivity and Born charges with their ground state (20 atoms, 5×5×5 k-mesh, further k-points of its own for the field's response): 7.5 min on 16 vCPUs (AMD EPYC).", "pydefect, finite-size charge corrections, 15 runs: 2 to 3 s each on 4 vCPUs, summing to 38 s.", "Its runs, timed or not, include those on the perfect crystal, and the semilocal search for the defect's structures."]}}